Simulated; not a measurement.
{"material": "amorphous Si₇₆H₂₄ at 2.129 g/cm³", "family": "covalent amorphous films", "design": {"base": "Si", "second": "H", "second_percent": 24, "third": null, "third_percent": 0, "fourth": null, "fourth_percent": 0, "packing": 96}, "nominal_atomic_percent": {"H": 24.0, "Si": 76.0}, "method": "One cell of this glass, which learned potentials quenched from the melt and DFT then relaxed. One cell's values scatter about the glass's. Springs hindered gas molecules from forming while it was hot, and where there is Si they also hinder any O from bonding to C or H. The density is an input. So fast a quench leaves far more dangling bonds than a real film has, and the composition may really crystallise or unmix. VASP then calculated the cells in r²SCAN+rVV10 at one k-point, without spin. A cell counts as relaxed if no force is over 0.15 eV/Å. A learned potential proposes how the ions follow a strain or a field, and directions in which it slides are pinned. That can leave one cell's modulus a fifth too high. The moduli are Voigt's averages, an upper bound. Neighbours are counted within 0.4 Å of the sum of their covalent radii but not across four-membered rings, and their means are over the atoms other than hydrogen. The mean bond length averages each kind of bond's median, and leaves out bonds to hydrogen. The formation energy is from the elements' crystals and molecules, whose runs had their own cutoff and k-meshes, with no correction. The electrons' responses are plain r²SCAN's. The spectrum is of independent electrons on a finer mesh, with the empty bands raised by HSE06's shift. The index is at 633 nm, from ε∞ in a finite field, with that spectrum's dispersion. A defect's absorption can pull a cell's index below √ε∞.", "check_against_measurements": {"summary": "Against measurements on deposited films, at their measured densities, this method's mean error, and its root-mean-square error in a change, were: Young's modulus 15% high and 31% (9 cases, and 4 with no value); index 31% high and 76% (10 cases, and 7 with no value); dielectric constant κ 4% low and 23% (13 cases, and 1 with no value). Over amorphous materials of all sorts, they were 1% high and 2% for 50 bond lengths, and 1% high and 13% for 53 coordination numbers. The index did no better than predicting no change. No formation energy or thermal conductivity was compared.", "properties": {"Young's modulus": {"bar": "missed, with an error in a change of 31%, against a bar of 22% and 143% for predicting no change", "least_change_taken_as_resolved": "37%"}, "dielectric constant κ": {"bar": "missed, with an error in a change of 23%, against a bar of 15% and 40% for predicting no change", "least_change_taken_as_resolved": "27%"}, "mean bond length": {"bar": "missed, with an error in a change of 2.7% among films, against a bar of 2% and 22% for predicting no change", "least_change_taken_as_resolved": "4%"}, "mean coordination number": {"bar": "missed, with an error in a change of 13% (15% among films), against a bar of 10% and 69% for predicting no change", "least_change_taken_as_resolved": "17%"}}, "failed": {"refractive index": "an error in a change of 76%, against a bar of 3.5% and 18% for predicting no change"}}, "atoms_in_the_cell": {"H": 28, "Si": 89}, "density_g_per_cm3": 2.129, "youngs_modulus_gpa": 91.155, "mean_coordination": 3.978, "mean_bond_length_angstrom": 2.345, "formation_energy_ev_per_atom": 0.222, "pressure_gpa": 1.474, "static_dielectric_constant": 12.704, "refractive_index": 3.814, "bulk_modulus_gpa": 58.255, "shear_modulus_gpa": 36.78, "electronic_dielectric_constant": 11.29, "hse06_gap_between_levels_at_gamma_ev": 0.999, "failures": [], "structure_from_the_learned_potential": {"cubic_cell_side_angstrom": 12.539, "positions_angstrom": {"H": [[0.638, 3.828, 4.199], [8.601, 2.165, 7.524], [2.582, 0.094, 0.134], [4.035, 0.518, 8.736], [9.239, 2.793, 2.87], [1.247, 0.105, 8.729], [5.765, 4.947, 4.031], [9.653, 9.534, 0.442], [7.021, 4.141, 5.933], [11.105, 8.771, 10.97], [11.728, 0.31, 10.453], [1.94, 0.953, 3.387], [2.15, 1.08, 10.667], [4.928, 1.725, 1.567], [6.459, 9.65, 2.305], [11.327, 10.892, 1.466], [3.817, 11.501, 10.257], [10.629, 11.177, 11.755], [12.329, 3.35, 11.279], [0.342, 7.23, 10.832], [0.94, 11.518, 1.376], [0.112, 1.083, 1.853], [9.157, 4.355, 4.36], [10.478, 0.756, 12.346], [3.532, 2.414, 3.559], [12.154, 3.363, 2.333], [10.579, 0.886, 2.509], [5.554, 3.308, 7.266]], "Si": [[10.802, 12.407, 7.092], [10.533, 11.951, 10.487], [9.677, 3.113, 10.455], [0.273, 6.733, 8.06], [12.525, 4.815, 11.104], [6.012, 3.238, 11.79], [9.73, 4.981, 7.385], [7.115, 10.101, 11.007], [12.087, 1.812, 7.053], [3.079, 12.437, 6.25], [10.581, 1.096, 3.988], [5.431, 0.797, 9.217], [7.659, 7.137, 5.088], [2.721, 6.048, 5.362], [5.369, 1.011, 11.525], [8.623, 0.764, 10.298], [0.637, 10.729, 4.047], [3.362, 3.534, 2.592], [9.882, 10.015, 4.037], [6.985, 8.414, 1.654], [1.803, 1.406, 7.594], [7.447, 9.845, 8.627], [2.172, 3.084, 0.624], [12.149, 7.879, 1.314], [0.449, 4.554, 8.841], [2.51, 3.535, 8.323], [4.012, 3.695, 10.219], [3.56, 10.031, 10.378], [3.666, 9.005, 8.373], [7.063, 3.77, 1.262], [5.464, 12.499, 6.006], [5.115, 6.87, 11.713], [10.395, 5.587, 10.648], [3.168, 1.832, 11.457], [1.338, 10.185, 10.989], [1.509, 6.594, 1.877], [1.794, 4.904, 3.585], [11.661, 9.857, 2.485], [0.627, 7.061, 5.8], [6.167, 1.826, 4.633], [5.082, 9.236, 11.846], [5.782, 8.504, 7.634], [6.869, 6.087, 10.366], [8.676, 2.165, 1.641], [3.8, 10.009, 1.189], [1.783, 5.293, 12.471], [8.657, 0.748, 7.047], [3.628, 5.46, 7.451], [11.258, 11.643, 4.976], [7.439, 3.822, 10.098], [2.508, 7.016, 8.821], [0.801, 11.004, 8.866], [10.52, 6.835, 8.637], [10.376, 4.601, 5.189], [11.152, 6.695, 4.637], [11.003, 3.329, 8.495], [9.634, 8.946, 7.942], [5.609, 0.82, 2.553], [8.341, 0.899, 4.752], [3.26, 5.889, 10.778], [7.262, 12.257, 11.937], [11.838, 2.824, 4.929], [5.946, 10.736, 4.527], [3.599, 8.046, 4.531], [8.638, 5.51, 1.25], [8.032, 11.374, 3.676], [8.374, 7.139, 2.894], [8.443, 8.871, 12.422], [5.77, 8.557, 5.311], [5.939, 6.235, 8.122], [12.421, 8.432, 11.572], [4.374, 11.434, 2.946], [2.411, 12.215, 3.986], [11.067, 10.708, 8.608], [6.881, 12.061, 7.915], [7.645, 0.059, 1.705], [10.409, 2.223, 0.047], [3.408, 7.933, 2.216], [9.628, 8.313, 5.604], [10.544, 6.519, 2.324], [1.996, 11.279, 0.372], [12.513, 2.424, 1.234], [2.297, 10.392, 7.17], [1.631, 9.124, 5.364], [7.524, 5.355, 6.646], [8.727, 6.677, 11.759], [5.281, 6.767, 1.479], [5.421, 4.699, 2.602], [5.752, 3.018, 8.719]]}}, "structure_relaxed_by_dft": {"cubic_cell_side_angstrom": 12.539, "positions_angstrom": {"H": [[0.655, 4.436, 3.827], [8.699, 2.007, 7.571], [2.539, 0.167, 0.189], [3.838, 0.426, 8.652], [9.216, 2.675, 2.925], [0.699, 12.47, 9.105], [5.813, 4.929, 3.913], [9.636, 9.382, 0.412], [7.084, 4.091, 5.905], [11.118, 8.809, 10.968], [11.348, 0.429, 10.31], [2.074, 0.906, 3.177], [2.038, 1.152, 10.617], [5.018, 1.697, 1.61], [6.432, 9.603, 2.388], [11.284, 10.922, 1.468], [3.745, 11.564, 10.424], [10.256, 11.355, 11.783], [12.36, 3.451, 11.285], [0.394, 7.268, 10.822], [0.985, 11.472, 1.478], [0.189, 0.992, 1.624], [9.647, 4.025, 4.439], [10.488, 0.882, 12.22], [3.501, 2.446, 3.514], [12.207, 3.175, 2.489], [10.868, 0.979, 2.714], [5.681, 3.198, 7.156]], "Si": [[10.779, 12.175, 7.21], [10.255, 11.961, 10.419], [9.881, 3.492, 10.575], [0.241, 6.844, 8.01], [0.012, 4.922, 11.054], [6.335, 3.455, 11.575], [9.775, 4.912, 7.387], [7.037, 10.058, 11.061], [11.998, 1.555, 7.497], [3.039, 0.065, 6.147], [10.77, 1.045, 4.201], [5.217, 0.746, 9.132], [7.669, 7.09, 5.155], [2.774, 6.183, 5.27], [5.229, 1.227, 11.453], [8.143, 0.455, 10.12], [0.686, 10.75, 4.014], [3.391, 3.538, 2.508], [9.929, 9.965, 4.071], [6.945, 8.37, 1.723], [1.615, 1.958, 6.621], [7.399, 9.753, 8.699], [2.126, 3.17, 0.579], [12.16, 7.902, 1.328], [0.421, 4.668, 8.754], [2.405, 3.711, 7.99], [3.835, 3.661, 9.852], [3.511, 10.079, 10.417], [3.646, 9.146, 8.367], [7.156, 3.716, 1.196], [5.473, 0.119, 5.96], [4.954, 6.923, 11.736], [10.395, 5.772, 10.728], [3.043, 2.007, 11.321], [1.32, 10.183, 11.092], [1.596, 6.741, 1.79], [1.938, 5.079, 3.437], [11.674, 9.885, 2.476], [0.685, 7.172, 5.772], [6.305, 1.954, 4.656], [5.029, 9.234, 11.839], [5.75, 8.391, 7.768], [6.591, 5.735, 10.656], [8.728, 2.118, 1.636], [3.879, 10.089, 1.185], [1.799, 5.381, 12.421], [8.693, 0.617, 6.991], [3.617, 5.62, 7.361], [11.327, 11.532, 5.081], [7.787, 2.765, 9.916], [2.471, 7.152, 8.766], [0.693, 10.981, 8.989], [10.496, 6.795, 8.609], [10.759, 4.497, 5.331], [11.223, 6.669, 4.676], [11.045, 3.323, 8.594], [9.554, 8.856, 7.977], [5.703, 0.82, 2.625], [8.444, 0.895, 4.732], [3.214, 5.883, 10.645], [6.949, 12.226, 11.997], [12.141, 2.566, 5.359], [6.048, 10.752, 4.664], [3.655, 8.193, 4.565], [8.728, 5.435, 1.356], [8.11, 11.358, 3.69], [8.33, 7.07, 2.945], [8.351, 8.799, 12.466], [5.819, 8.553, 5.423], [5.931, 6.052, 8.231], [12.419, 8.426, 11.6], [4.505, 11.409, 2.99], [2.487, 12.202, 3.884], [10.964, 10.522, 8.76], [6.944, 12.011, 8.099], [7.695, 0.017, 1.69], [10.447, 2.32, 0.053], [3.444, 8.067, 2.253], [9.64, 8.256, 5.644], [10.549, 6.605, 2.395], [2.018, 11.334, 0.431], [12.518, 2.416, 1.246], [2.234, 10.589, 7.214], [1.686, 9.243, 5.409], [7.554, 5.287, 6.681], [8.56, 6.563, 11.84], [5.211, 6.771, 1.482], [5.454, 4.667, 2.486], [5.783, 2.931, 8.62]]}}, "run_times": ["melt and quenches on learned NEPs in LAMMPS, and an anneal on PET-MAD-S 1.6, 6 runs (117 to 123 atoms): 2,777 to 6,977 s each on 4 vCPUs (AMD EPYC, Intel Xeon).", "r²SCAN+rVV10 relaxation in VASP, 6 runs (117 to 123 atoms): 360 to 848 s each on 16 vCPUs (AMD EPYC, Intel Xeon).", "r²SCAN response to a field in VASP, 3 runs (117 atoms): 758 to 1,471 s each on 16 vCPUs (AMD EPYC).", "r²SCAN+rVV10 force constants in VASP, 3 runs (117 atoms): 397 to 498 s each on 16 vCPUs (AMD EPYC).", "r²SCAN+rVV10 elastic constants in VASP, 6 runs (117 to 123 atoms): 629 to 1,508 s each on 16 vCPUs (AMD EPYC, Intel Xeon).", "HSE06 levels in VASP, 4 runs (117 atoms): 71 to 104 s each on 16 vCPUs (AMD EPYC).", "r²SCAN optical spectrum in VASP, 4 runs (117 atoms): 164 to 362 s each on 16 vCPUs (AMD EPYC, Intel Xeon).", "r²SCAN response to a field in VASP, with no result: 73 s on 16 vCPUs (AMD EPYC)."]}